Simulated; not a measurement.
{"formula": "CaSn4Se6", "space_group": "P1", "property": "Mössbauer parameters", "of": {"nucleus": "119Sn"}, "method": {"name": "r²SCAN+rVV10", "program": "dft", "known_error": "In our tests its isomer shifts missed 27 measured ones by 0.12 mm/s on average, and its splittings were typically a quarter off, and too large for tin(II)."}, "notes": ["The parameters are for atoms at rest. Velocities are for the γ ray of 23.87 keV. The splitting has the sign of eQVzz, for the excited level's tabulated quadrupole moment Q of −132 mb (Stone, IAEA, INDC(NDS)-0833, 2021). A site's number counts its element's sites in the structure's order.", "The isomer shift is against CaSnO₃ or SnO₂, from the density at the nucleus by a straight line that is fitted to the measured shifts of 27 sites. How well it ranks similar crystals hasn't been tested.", "Spin–orbit coupling is left out, which can move the gradients at and beside Sn. In our tests it moved some heavy elements' by next to nothing, and Bi's in Bi₂Se₃ by over half.", "Where the asymmetry is near 1, the signs and Vzz's axis say little."], "caution": "The crystal's structure or ground state is in some doubt; see the notes after the results.", "structure": {"cell": {"a": 6.044, "b": 6.057, "c": 9.244, "alpha": 96.78, "beta": 110.47, "gamma": 92.47}, "sites": [["Ca", "1a", 0, 0, 0], ["Sn", "1a", 0.1033, 0.4103, 0.3163], ["Sn", "1a", 0.3164, 0.9596, 0.6809], ["Sn", "1a", 0.628, 0.8742, 0.2767], ["Sn", "1a", 0.7491, 0.5064, 0.6634], ["Se", "1a", 0.1097, 0.86, 0.3183], ["Se", "1a", 0.3076, 0.4304, 0.6344], ["Se", "1a", 0.5123, 0.0614, 0.0078], ["Se", "1a", 0.6843, 0.3467, 0.3747], ["Se", "1a", 0.7865, 0.932, 0.6579], ["Se", "1a", 1.0043, 0.488, 0.9379]], "relaxed_in": "r²SCAN+rVV10", "starting_structure": "a calculated one from the Alexandria database"}, "values": {"sites": {"Sn1": {"isomer_shift_mm_per_s": 3.19, "quadrupole_splitting_mm_per_s": 1.32, "Vzz_1e21_V_per_m2": -15.1, "asymmetry": 0.6, "Vzz_axis": "at 49° to its shortest bond (to Se)"}, "Sn2": {"isomer_shift_mm_per_s": 3.72, "quadrupole_splitting_mm_per_s": 0.44, "Vzz_1e21_V_per_m2": -4.71, "asymmetry": 0.92, "Vzz_axis": "towards a neighbouring Se"}, "Sn3": {"isomer_shift_mm_per_s": 3.58, "quadrupole_splitting_mm_per_s": -1.08, "Vzz_1e21_V_per_m2": 12.0, "asymmetry": 0.72, "Vzz_axis": "at 79° to its shortest bond (to Se)"}, "Sn4": {"isomer_shift_mm_per_s": 1.77, "quadrupole_splitting_mm_per_s": 1.05, "Vzz_1e21_V_per_m2": -12.7, "asymmetry": 0.15, "Vzz_axis": "towards a neighbouring Se"}}, "mean_isomer_shift_mm_per_s": 3.06}, "ground_state": {"method": "r²SCAN+rVV10", "program": "dft", "energy_above_hull_meV_per_atom": 118, "magnetic_order": "none"}, "notes_on_the_results": {"notes": ["By Löwdin's projections, Sn1's valence shell holds 1.76 s and 1.88 p electrons, of which the p orbital along the axis of Vzz holds 0.76 electrons, and the two across it 0.56 each on average; Sn3's valence shell holds 1.86 s and 1.76 p electrons, of which the p orbital along the axis of Vzz holds 0.50 electrons, and the two across it 0.63 each on average; Sn4's valence shell holds 1.31 s and 2.06 p electrons, of which the p orbital along the axis of Vzz holds 0.72 electrons, and the two across it 0.67 each on average. These counts move charge from anions to cations, so they compare only between sites with like neighbours, and to about 0.03 electron. In our tests an imbalance of under 0.2 electron followed the gradient poorly. In a few test crystals an s electron was worth about +3.6 mm/s of shift, and a p electron −0.4.", "The remaining notes are on the crystal's structure and ground state.", "At its size, the gap in r²SCAN+rVV10 is typically 20 to 40% too narrow, by our tests, and can be under half the real one."]}, "run_times": {"this_property": ["r²SCAN+rVV10 single point with electric field gradients (11 atoms, 144 k-points): 25 s on 16 vCPUs (AMD EPYC).", "r²SCAN+rVV10 single point (11 atoms, 144 k-points): 36 s on 16 vCPUs (AMD EPYC).", "Together these used 16 vCPU-minutes."]}}